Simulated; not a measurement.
{"formula": "CaAcAgTe3", "space_group": "P2_1/m", "property": "doping limits", "method": {"name": "r²SCAN+rVV10 supercells of the charged native defects, at one k-point, corrected for their size, and set against HSE06's band edges", "program": "VASP 6.6.1, with our DFT code for the band edges and the permittivity, and pydefect 0.10.1 for the correction", "known_error": "Where two crystals' limits differed by 0.75 eV or more, the one with the lower value had reached the higher measured carrier density in 26 of 26 p-type pairs, mostly against three oxides, and 36 of 47 n-type ones, and in wide gaps the limits can be too hopeful by 0.7 eV or more."}, "notes": ["The limits are from vacancies of Ag, Ca, Ac and Te; interstitial Ag, Ca, Ac and Te; the antisites Te on Ag, Te on Ca, Te on Ac, Ag on Te, Ca on Te, Ca on Ag, Ac on Te, Ac on Ag, Ac on Ca, Ag on Ca, Ag on Ac and Ca on Ac. Net charges are in brackets, with any spin. With its electrons paired, each is taken at its usual charges, or, if it has none, at growing charges of both signs, up to one that is too great for it, and beyond 4 only as far as its ions' full charges lead. Unpaired electrons are tried where one of those states has a level for them. A listed state needn't be the defect's stable one anywhere in the gap, and at a high charge may include carriers that the host traps beside it. The supercell has 48 atoms, and its images lie 11.8 Å apart. There, at one mean-value k-point, away from Γ, VASP relaxed 147 defect structures with PBEsol, and then, with r²SCAN+rVV10, each defect's best at each charge that it held. A relaxation stops, often at its first step in the second functional, once it is predicted to gain under 4 meV more in the first or 8 meV in the second, and that gain is counted. One that runs out of steps may have up to 50 meV left. The size correction (after Kumagai and Oba) uses a static permittivity of 12.0 to 15.8 by axis.", "A limit is the Fermi level at which the first of these native defects costs nothing, and says nothing of whether a dopant dissolves or is shallow.", "The remaining notes are on the crystal's structure and ground state.", "r²SCAN+rVV10 puts Cu's and Ag's filled d levels too high, so such a compound's gap is typically 0.6 to 1.1 eV too narrow, and can close.", "With spin–orbit coupling a gap in r²SCAN+rVV10 is usually too narrow, so it needn't be nearer the real one than the gap without."], "caution": "Some of these results are doubtful; see the notes after them.", "values": {"host_band_gap_eV": 1.48, "p_type_limit_above_valence_band_eV": 0.41, "n_type_limit_below_conduction_band_eV": 0.23, "growth_for_these_limits": "the best for each doping"}, "structure": {"cell": {"a": 9.079, "b": 4.47, "c": 9.881, "beta": 103.24}, "sites": [["Ag", "2e", 0.0786, 0.25, 0.0779], ["Ca", "2e", 0.6677, 0.25, 0.6609], ["Ac", "2e", 0.1873, 0.25, 0.7414], ["Te", "2e", 0.093, 0.25, 0.3696], ["Te", "2e", 0.5739, 0.25, 0.3353], ["Te", "2e", 0.7505, 0.25, 0.9899]], "relaxed_in": "r²SCAN+rVV10", "starting_structure": "a calculated one from the Alexandria database"}, "ground_state": {"method": "r²SCAN+rVV10", "program": "our DFT code", "energy_above_hull_meV_per_atom": 21, "magnetic_order": "none"}, "notes_on_the_results": {"notes": ["Aligned by the mean electrostatic potential, HSE06's valence-band top lies 0.26 eV below r²SCAN+rVV10's, and its conduction-band bottom 0.08 eV above r²SCAN+rVV10's, whose gap is 1.13 eV with the supercell's settings. These values leave out spin–orbit coupling, which narrows the ground state's gap by 0.21 eV. The chemical potentials are bounded by the crystal's competing phases, calculated in our DFT code with r²SCAN+rVV10 at 0 K. Any lower form of its own formula is ignored. These energies put the crystal 21 meV per atom above its competing phases of other formulas, which is within the functional's error, so it is taken as level with them, which narrows the chemical potentials' range or fixes them.", "p-type limit: 0.41 eV, counted from the valence-band top into the gap. With the Fermi level there, interstitial Ag (+) costs nothing. This is with chemical potentials, counted from the elements at 0 K, of 0.00 eV for Ag, −3.61 eV for Ca, −4.57 eV for Ac and −0.24 eV for Te, in equilibrium with elemental Ag, solid AcTe₂ (structure by analogy), solid CaTe from the Materials Project and solid Ag₂Te from the Materials Project.", "In that growth, with the Fermi level at the valence-band top, the formation energies, in the order in which the donors would pin it, are −0.41 eV for interstitial Ag (+), −0.17 eV for Ac on Ca (+), 0.40 eV for interstitial Ca (2+), 1.07 eV for interstitial Ac (3+), 0.78 eV for Te on Ca (2+), 1.95 eV for Ag on Te (3+), 2.15 eV for Te on Ag (3+), 2.92 eV for Ca on Te (4+), 1.46 eV for the Te vacancy (2+), 3.94 eV for Ac on Te (5+), 3.52 eV for Ac on Te (4+, spin 1/2), 2.83 eV for Ca on Te (3+, spin 1/2), 2.08 eV for interstitial Ac (2+, spin 1/2), 2.08 eV for Te on Ac (2+, spin 1/2), 2.12 eV for Ag on Te (2+, spin 1/2), 3.23 eV for Ac on Te (3+), 1.18 eV for Ca on Ag (+), 2.50 eV for Ac on Ag (2+), 1.38 eV for Te on Ca (+, spin 1/2), 1.40 eV for Te on Ag (+), 2.84 eV for Ca on Te (2+), 1.57 eV for Ag on Te (+), 1.76 eV for Te on Ac (+), 1.95 eV for the Te vacancy (+, spin 1/2), 3.94 eV for Ac on Te (2+, spin 1/2) and 5.09 eV for Ac on Te (+, spin 1). Where a defect costs more at a greater charge, by these energies it never takes that charge with the Fermi level in the gap. Interstitial Ag (+) has 4 Te at 2.78 to 2.89 Å and 1 Ag at 3.35 Å.", "n-type limit: 0.23 eV, counted from the conduction-band bottom into the gap. With the Fermi level there, the Ag vacancy (−) costs nothing. By HSE06's edges that is too near the edge to tell whether n-type doping is hindered. This is with chemical potentials, counted from the elements at 0 K, of 0.00 eV for Ag, −3.34 eV for Ca, −4.03 eV for Ac and −0.52 eV for Te, in equilibrium with elemental Ag, solid AcTe₂ (structure by analogy), solid CaTe from the Materials Project and solid Ac₂Te₃ (structure by analogy).", "In that growth, with the Fermi level at the conduction-band bottom, the formation energies, in the order in which the acceptors would pin it, are −0.23 eV for the Ag vacancy (−), −0.11 eV for Ca on Ac (−), 0.07 eV for the Ca vacancy (2−), 0.26 eV for the Ac vacancy (3−), 0.15 eV for Ag on Ca (−), 0.36 eV for Ag on Ac (2−), 2.01 eV for Te on Ac (3−), 1.36 eV for Te on Ca (2−), 2.04 eV for Te on Ca (3−, spin 1/2), 2.75 eV for Te on Ca (4−), 1.45 eV for interstitial Te (2−), 3.73 eV for Te on Ac (5−), 1.81 eV for Te on Ac (2−, spin 1/2), 1.28 eV for the Ca vacancy (−, spin 1/2), 1.52 eV for Te on Ac (−), 3.67 eV for Ag on Te (2−, spin 1/2), 1.93 eV for Te on Ca (−, spin 1/2), 3.06 eV for Ag on Te (−) and 6.31 eV for Ac on Te (−). Where a defect costs more at a greater charge, by these energies it never takes that charge with the Fermi level in the gap. For interstitial Te (−) there is only a rough estimate from PBEsol, by which it would pin the Fermi level later. Around the Ag vacancy (−), its 4 nearest Te (at first 2.86 to 2.91 Å away) move by under 0.05 Å on average, and its 2 nearest Ag (at first 2.90 Å away) move about 0.05 Å inwards.", "Te on Ag (2+), Te on Ca (4+), Te on Ca (3+), Te on Ac (3+) and Ag on Ac (−) are left out, since each doesn't hold that charge here, and takes electrons from the valence band or from distant atoms. The Te vacancy (2−), the Te vacancy (−), Te on Ac (4−), Ag on Te (3−), Ca on Te (2−), Ca on Te (−), Ac on Te (3−) and Ac on Te (2−) are left out, since each doesn't hold that charge here, and gives electrons to the conduction band or to distant atoms. Whether a defect holds a charge was tested only in PBEsol or r²SCAN, so a state that is left out might be held with the Fermi level between r²SCAN's band edge and HSE06's. A hole or an electron in a wide orbital that is made of a band's own states is taken to move with that band's edge from r²SCAN to HSE06. The formation energies above include that change, which is 0.26 eV for Te on Ac (2+, spin 1/2), 0.26 eV for the Ca vacancy (−, spin 1/2), 0.08 eV for Ag on Te (2−, spin 1/2) and 0.17 eV for Ac on Te (−)."]}, "run_times": {"this_property": ["Our DFT code, r²SCAN single point, 2 runs (12 atoms): 26 s (30 k-points) and 66 s (100 k-points) on 4 vCPUs (Intel Xeon).", "Our DFT code, r²SCAN single point with band energies (12 atoms, 30 k-points, bands at 68 k-points): 12 s on 16 vCPUs (AMD EPYC).", "Our DFT code, r²SCAN single point with band energies, 3 runs (12 atoms): from 30 s (30 k-points, bands at 20 k-points) to 34 s (48 k-points, bands at 4 k-points) on 4 vCPUs (Intel Xeon), summing to 98 s.", "Our DFT code, HSE06 single point with band energies (12 atoms, 30 k-points, bands at 3 k-points): 2.8 min on 32 vCPUs (Intel Xeon).", "Our DFT code, r²SCAN DFPT Γ-point phonons, permittivity and Born charges with their ground state (12 atoms, 72 k-points, 192-point k-mesh for the field's response in a reduced basis): 14 min on 16 vCPUs (AMD EPYC).", "pydefect, finite-size charge corrections, 193 runs: 2 to 4 s each on 4 vCPUs, summing to 8.6 min.", "Its runs, timed or not, include those on the perfect crystal, and any on an element, but not those behind its hull of competing phases."]}}